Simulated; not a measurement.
{"formula": "MgNiSnO4", "space_group": "Imma", "property": "surface energy and band edges", "of": {"face": "(1 0 1)", "termination": "half a plane of Ni, with Mg at 0.66 Å beneath it as cut"}, "method": {"name": "r²SCAN+U (U = 2.4 eV on Ni) on a slab, with HSE06 for the band edges that are marked so", "program": "dft", "known_error": "Magnets with a gap are untested, and on ten faces of other crystals ionisation energies were on average 0.8 eV too low in r²SCAN and 0.4 eV off in HSE06, and up to 1.7 and 1.1 too low. No slab in those tests had a U."}, "notes": ["The slab was started in the crystal's magnetic order, and no other was tried at the face.", "The band edges are the crystal's own, and leave out the face's states in the gap.", "The moments are sizes, for each element's outermost atoms, however deep those lie. Each is within a sphere whose radius is about 0.4 of its atom's shortest bond, so a change in that bond at the face changes the value by that alone.", "The cut leaves half of one plane on each side, and a face that ends in a whole plane can have very different values.", "The cut breaks 9.2 Ni–O (2.09 to 2.11 Å) and 6.1 Mg–O (2.00 Å) bonds per nm², for the two new faces together.", "With a U, the d or f electrons at a face may have several states, and no other was sought.", "The slab is bare and stoichiometric. A learned potential (PET-OMat) chose its cut and starting positions, from which r²SCAN+U relaxed it, with its middle held. A reconstruction may have been missed.", "The values leave out spin–orbit coupling.", "The remaining notes are on the crystal's structure and ground state.", "In our tests on oxides of divalent Mn or Ni, the gap in r²SCAN with a U was mostly too narrow, by up to 1.8 eV.", "r²SCAN+U can choose the wrong magnetic order, or give one to a crystal that really has none."], "structure": {"cell": {"a": 6.034, "b": 6.218, "c": 8.562}, "sites": [["Mg", "4e", 0, 0.25, 0.6344], ["Ni", "4c", 0.25, 0.25, 0.25], ["Sn", "4a", 0, 0, 0], ["O", "8h", 0, 0.0173, 0.2369], ["O", "8i", 0.2327, 0.25, 0.0035]], "relaxed_in": "r²SCAN+U (U = 2.4 eV on Ni)", "starting_structure": "a calculated one from the Alexandria database", "slab": {"atoms": 140, "thickness_A": 24.7, "surface_cell": {"a": 6.22, "b": 10.47, "gamma": 90.0}}}, "values": {"surface_energy_J_per_m2": 1.52, "ionisation_energy_eV": 4.36, "electron_affinity_eV": 2.19, "ionisation_energy_hse06_eV": 5.0, "electron_affinity_hse06_eV": 1.84, "gap_at_face_eV": 1.46, "empty_surface_states_below_conduction_bottom_eV": 0.71, "tensile_surface_stress_averaged_over_directions_N_per_m": -1.3, "outer_atoms_move_out_from_slab_middle_A": {"Ni": -0.22}, "moment_within_spheres_of_topmost_atoms_μB": {"Ni": 1.55}, "their_moment_within_spheres_in_the_crystal_μB": {"Ni": 1.7}}, "ground_state": {"method": "r²SCAN+U", "program": "dft", "energy_above_hull_meV_per_atom": 12, "magnetic_order": "antiferromagnetic"}, "run_times": {"this_property": ["The learned potential PET-OMat, first guess at the structure, which DFT may not use (28 atoms): 8 s on 4 vCPUs (Intel Xeon).", "The learned potential PET-OMat, screening and relaxations of candidate slabs, 4 runs: from 2.5 min (at most 96 atoms, 1 face) to 6.3 min (at most 200 atoms, 6 faces) on 16 vCPUs (AMD EPYC), summing to 18 min.", "r²SCAN+U relaxation in a fixed cell, 10 runs (spin-polarised, cell with vacuum): from 92 s (84 atoms, 4 k-points, 5 steps) to 8.9 min (112 atoms, 24 k-points, 6 steps) on 16 vCPUs (AMD EPYC), summing to 37 min.", "r²SCAN+U single point, 16 runs (spin-polarised): from 11 s (28 atoms, 54 k-points) to 18 min (112 atoms, 54 k-points, cell with vacuum) on 16 vCPUs (AMD EPYC), summing to 65 min.", "r²SCAN+U single point, 2 runs (28 atoms, 40 k-points, spin-polarised): 30 to 32 s each on 4 vCPUs (AMD EPYC).", "r²SCAN+U single point with band energies, 3 runs (spin-polarised, cell with vacuum): from 8.5 min (140 atoms, 8 k-points, bands at 14 k-points) to 18 min (140 atoms, 9 k-points, bands at 20 k-points) on 16 vCPUs, summing to 36 min.", "r²SCAN+U single point with band energies (28 atoms, 24 k-points, bands at 1 k-point, spin-polarised): 18 s on 4 vCPUs (AMD EPYC).", "HSE06 single point, 3 runs (spin-polarised): from 42 s (28 atoms, 24 k-points) to 7.1 min (84 atoms, 4 k-points, cell with vacuum) on 16 vCPUs (AMD EPYC), summing to 12 min.", "HSE06 single point, unfinished, 2 runs (84 atoms, 8 k-points, spin-polarised, cell with vacuum): 5.0 h each on 32 vCPUs (AMD EPYC).", "Together these used 365 vCPU-hours.", "These runs were for 4 cuts of its faces together."]}}